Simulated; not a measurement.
{"title": "Dissociative adsorption, on bare Cu(111): MoOCl₄ dissociates at its bond to Cl", "sort": "dissociative adsorption", "process": "Steps of this sort occur in chemical vapour and atomic layer deposition. These molecules and this surface are one of many combinations that were calculated for comparison, and need not be a working process.", "equation": "MoOCl₄ → MoOCl₃* + Cl*", "notation": "A star marks what is bound to the surface.", "surface": "bare Cu(111)", "molecules": ["MoOCl₄, tetrachlorooxomolybdenum"], "series": [{"series": "on several surfaces: MoOCl₄ dissociates at its bond to Cl", "what_changes": "the surface", "here": "bare Cu(111)"}, {"series": "on bare Cu(111): a precursor of Mo dissociates at its bond to Cl", "what_changes": "the rest of the precursor", "here": "MoOCl₄"}], "method": {"slab": "The slab was cut from the bulk crystal, with 4 atomic layers. The lowest 2 are held at the bulk's places. The cell has r²SCAN+rVV10's own lattice constants. For this record DFT relaxed all but the 32 held atoms of the slab's 64 (Cu₆₄), in a periodic cell of 10.07 by 10.07 Å at 120° (0.88 nm²) that is 25 Å high.", "dft": "Plane-wave PAW DFT in our DFT code, with a cutoff of 540 eV (around which the plane waves fade out), a 4×4 mesh of k-points shifted from Γ by 0.5 and 0.5 of a step, Gaussian smearing of 0.2 eV and a dipole correction. Each gas is one molecule in a box, at the same cutoff. Structures were converged on r²SCAN+rVV10's own forces, to 0.03 eV/Å unless a doubt says otherwise, by our optimiser, in which a learned potential only chooses the next point. Each energy is then a single point with a search for lower electronic states, magnetic ones included. The values in rev-vdW-DF2 and RPBE are such single points on r²SCAN+rVV10's structures, and not those methods' own minima or saddles. RPBE has no dispersion term, so can put a state that dispersion binds, as it does a large adsorbed molecule, far too high.", "search": "Paths were searched with the potential PET-MAD (PET-MAD-S 1.6, learned from r²SCAN without spin), with D3(BJ) added. From 6 choices of reacting atoms it relaxed 224 poses with the bonds half made, tried to climb from 32 of them to saddles, and drove the bonds from 20 other starts, and found 27 paths, repeats included. The choices were of these sorts: over one Cu atom; with the molecule's Mo brought to a Cu atom bonded to nine Cu, and its Cl to a Cu atom bonded to nine Cu; with only the ligand brought to a Cu atom bonded to nine Cu. A second learned potential made 182 further searches for saddles and relaxed 200 poses of the adsorbed gas. The path that is given began as the second potential's proposal. 7 of the lowest paths were then tried in DFT. The record gives one that runs downhill from the gas if there is one, and otherwise the lowest, preferring those without side reactions. Each saddle has a negative curvature in DFT, and was followed down on both sides. A lower path, or another reaction altogether, may exist. Any barrier between the gas and the path's start wasn't searched for in DFT.", "zero_point_terms": "They are harmonic, from the vibrations of 8 atoms at and around the reacting bonds, with all the others held. Each is for r²SCAN+rVV10's own states, and needn't suit a method whose value is between others.", "warnings": "The optimiser's points go through the program's interface for dynamics, which can warn of a trajectory's energy whenever the search jumps to an unrelated structure. A real change of electronic state at a given structure shows against its single point, and is then listed as a doubt."}, "known_errors": ["This sort of step missed our check against measurements. Against 10 barriers from the gas to the dissociation of H₂, CH₄ and NH₃ on elemental metals, derived from experiments, r²SCAN+rVV10 was off by 0.34 eV on average (55% of their mean size), and too low in 9. Of 24 differences over 0.3 eV between those cases, r²SCAN+rVV10 had the right sign in 24, and was off by 0.26 eV (35%) on average. Most of the references are for a rigid face, where ours relaxes. That of H₂ on Ru is on the way in from the gas, where ours is a later saddle. No precursor was checked.", "In 97 random steps of this kind, searched with one potential, a second search with twice the tries found a path more than 0.1 eV lower, or one with no barrier, in 16, where barriers averaged 0.9 eV. Three slower ones hadn't ended, and neither search can find a mechanism that wasn't among its routes.", "On our structures, mostly of non-metals, VASP's single points repeated 133 of r²SCAN+rVV10's barriers to 0.008 eV on average (1% of their mean size), and 159 reaction energies to 0.012 eV (1%). A finer k-mesh moved such values by under 0.01 eV on average (under 1%), and by 0.17 eV at most.", "Energies are electronic ones, extrapolated to no smearing, with no zero-point, thermal or entropy terms and no spin–orbit coupling. They hold for this slab and coverage, and the slab's size wasn't varied for this case."], "doubts": ["Some of these results are doubtful; see the notes after them."], "reacting_bonds": {"site_and_mechanism": "with the molecule's Mo brought to a Cu atom bonded to nine Cu, and its Cl to a Cu atom bonded to nine Cu", "bonds_to_break": ["Mo65–Cl68"], "pairs_that_the_search_drew_together": ["Mo65–Cu60", "Cl68–Cu59"]}, "outcome": "One saddle was found on the path.", "values": [{"quantity": "barrier, for a later part of the step", "definition": "The energy of the saddle less that of the path's start.", "eV": {"r²SCAN+rVV10": 0.01, "rev-vdW-DF2": 0.02, "RPBE": -0.01}, "agreement": "The slab's 2 methods with dispersion span 0.01 eV.", "zero_point_term_to_add_eV": {"r²SCAN+rVV10": 0.0}}, {"quantity": "saddle's energy from the gas, for a later part of the step", "definition": "The energy of the saddle less that of the reactants apart. It's negative where the saddle lies below the gas's level.", "eV": {"r²SCAN+rVV10": -3.09, "rev-vdW-DF2": -2.13, "RPBE": -0.39}, "agreement": "The slab's 2 methods with dispersion agree on the sign, and span 0.96 eV, or 31% of r²SCAN+rVV10's value. RPBE, without dispersion, has the same sign as r²SCAN+rVV10.", "zero_point_term_to_add_eV": {"r²SCAN+rVV10": -0.02}}, {"quantity": "reverse barrier, for a part of the step", "definition": "The energy of the saddle less that of the path's end.", "eV": {"r²SCAN+rVV10": 0.08, "rev-vdW-DF2": 0.05, "RPBE": 0.07}, "agreement": "The slab's 2 methods with dispersion span 0.03 eV.", "zero_point_term_to_add_eV": {"r²SCAN+rVV10": -0.01}}, {"quantity": "reaction energy", "definition": "The energy of the path's end less that of the reactants apart. It's negative where the step releases energy. The product is the minimum in which this path ends, and may not be the lowest.", "eV": {"r²SCAN+rVV10": -3.17, "rev-vdW-DF2": -2.18, "RPBE": -0.46}, "agreement": "The slab's 2 methods with dispersion agree on the sign, and span 0.99 eV, or 31% of r²SCAN+rVV10's value. RPBE, without dispersion, has the same sign as r²SCAN+rVV10.", "zero_point_term_to_add_eV": {"r²SCAN+rVV10": -0.01}}, {"quantity": "reaction energy to the lowest product found", "definition": "The same equation's energy, to the lowest product of a separate search over sites and conformers, which a learned potential proposed and DFT relaxed. No path to that product was calculated. This case's series take this value. Its route or site, before it relaxed: over one Cu atom. In it Mo65 is bonded to O66, Cl69, Cl70, Cu57, Cl68 and Cu53; Cl67 is bonded to Cu59, Cu64 and Cu60.", "eV": {"r²SCAN+rVV10": -3.34, "rev-vdW-DF2": -2.32, "RPBE": -0.5}, "agreement": "The slab's 2 methods with dispersion agree on the sign, and span 1.02 eV, or 31% of r²SCAN+rVV10's value. RPBE, without dispersion, has the same sign as r²SCAN+rVV10."}], "rate_constants": {"about": "log₁₀ of rates in s⁻¹ over one saddle at one site, by harmonic transition-state theory. Each takes its method's energies, and r²SCAN+rVV10's quantum vibrations of the atoms that the zero-point terms cover, with those under 50 cm⁻¹ raised to that. The spread is that of the methods with dispersion. It isn't the whole error, since tunnelling, other paths, anharmonic motion and the other atoms' entropy are left out. None is given where a barrier is too low for the theory, or from a molecule that the method binds by under 3kT. They haven't been checked against measurements, and aren't rates of growth or etching.", "tables": [{"of": "Backwards from the path's end over the saddle. That saddle is only a later part's, and an earlier one may lie higher.", "rates": [{"celsius": 100, "log10_per_second": {"r²SCAN+rVV10": 11.2, "rev-vdW-DF2": 11.6, "RPBE": 11.3}, "spread_in_decades": 0.4}, {"celsius": 200, "log10_per_second": {"r²SCAN+rVV10": 11.4, "rev-vdW-DF2": 11.8, "RPBE": 11.6}, "spread_in_decades": 0.4}, {"celsius": 300, "log10_per_second": {"r²SCAN+rVV10": 11.6, "rev-vdW-DF2": 11.9, "RPBE": 11.7}, "spread_in_decades": 0.3}, {"celsius": 400, "log10_per_second": {"r²SCAN+rVV10": 11.7, "rev-vdW-DF2": 11.9, "RPBE": 11.8}, "spread_in_decades": 0.2}]}]}, "notes": ["In the potential, 1 of the 27 paths that were found reached the product with no saddle."], "states": {"about": "All of these are r²SCAN+rVV10's, unless a key names another method. An atom's number is its place in the cell, and a bonded neighbour is any atom within about 1.3 times the sum of the covalent radii, which at a saddle can be a mere contact. Energies count from the surface before the step, with any arriving gas far away. An imaginary wavenumber is from DFT's curvature along a direction that the optimiser's model gave, so its size is a lower limit. Atoms' moments are Hirshfeld's. Where a molecule has no bound empty level, its LUMO is a state of its box. A d band's centre is taken from 10 eV below the Fermi level to 5 eV above. The dipole is the whole cell's, and is positive where its positive end is on top.", "in_order": [{"state": "the surface before the step", "is": "a minimum", "bonded_neighbours_Å": {"Cu59": "9 Cu at 2.50 to 2.52", "Cu60": "9 Cu at 2.50 to 2.52"}, "bader_charges_e": {"Cu59": -0.03, "Cu60": -0.03}, "work_function_eV": 4.93, "d_band_centres_from_the_fermi_level_eV": {"Cu59": -2.64, "Cu60": -2.64}, "dipole_e_Å": 0.0}, {"state": "the arriving gas", "is": "a molecule of MoOCl₄", "lengths_Å": {"Mo65–Cl68": 2.29}, "bonded_neighbours_Å": {"Mo65": "O66 1.65, Cl70 2.29, Cl67 2.29, Cl69 2.29, Cl68 2.29", "Cl68": "Mo65 2.29"}, "bader_charges_e": {"Mo65": 2.39, "Cl68": -0.44}, "homo_lumo_gap_eV": {"r²SCAN+rVV10": 1.66}}, {"state": "the path's start", "is": "a minimum", "energy_eV": -3.09, "lengths_Å": {"Mo65–Cl68": 2.85, "Mo65–Cu60": 2.63, "Cl68–Cu59": 2.34}, "bonded_neighbours_Å": {"Cu59": "Cl68 2.34, 9 Cu at 2.48 to 2.58", "Cu60": "9 Cu at 2.43 to 2.59, Mo65 2.63", "Mo65": "O66 1.70, Cl69 2.30, Cl67 2.40, Cl70 2.48, Cl68 2.85, Cu60 2.63, Cu57 2.85, Cu61 3.04", "Cl68": "Cu59 2.34, Cu64 2.39, Mo65 2.85"}, "bader_charges_e": {"Cu59": 0.13, "Cu60": -0.07, "Mo65": 1.88, "Cl68": -0.57, "sum over the atoms from the gas": -1.1}, "moments_muB": {"cell": 1.1, "Cu59": 0.0, "Cu60": 0.04, "Mo65": 0.88, "Cl68": 0.01}, "work_function_eV": 5.6, "dipole_e_Å": -0.31, "other_bonds_since_the_reactants": "Cu55–Cl70, Cu56–Cl70, Cu57–Mo65, Cu57–O66, Cu61–Mo65, Cu61–Cl67 and Cu64–Cl68 formed"}, {"state": "the saddle", "is": "a saddle", "energy_eV": -3.09, "lengths_Å": {"Mo65–Cl68": 3.08, "Mo65–Cu60": 2.61, "Cl68–Cu59": 2.32}, "imaginary_wavenumber_per_cm": 48, "bonded_neighbours_Å": {"Cu59": "Cl68 2.32, 9 Cu at 2.49 to 2.58", "Cu60": "9 Cu at 2.43 to 2.59, Mo65 2.61", "Mo65": "O66 1.70, Cl69 2.30, Cl67 2.40, Cl70 2.48, Cu60 2.61, Cu57 2.85, Cu61 3.02", "Cl68": "Cu59 2.32, Cu64 2.37"}, "bader_charges_e": {"Cu59": 0.14, "Cu60": -0.09, "Mo65": 1.85, "Cl68": -0.56, "sum over the atoms from the gas": -1.12}, "moments_muB": {"cell": 1.09, "Cu59": 0.0, "Cu60": 0.04, "Mo65": 0.86, "Cl68": 0.0}, "work_function_eV": 5.6, "dipole_e_Å": -0.31, "other_bonds_since_the_reactants": "Cu55–Cl70, Cu56–Cl70, Cu57–Mo65, Cu57–O66, Cu61–Mo65, Cu61–Cl67 and Cu64–Cl68 formed"}, {"state": "the path's end", "is": "a minimum", "energy_eV": -3.17, "lengths_Å": {"Mo65–Cl68": 3.83, "Mo65–Cu60": 2.54, "Cl68–Cu59": 2.39}, "bonded_neighbours_Å": {"Cu59": "Cl68 2.39, 9 Cu at 2.50 to 2.58", "Cu60": "9 Cu at 2.44 to 2.57, Mo65 2.54", "Mo65": "O66 1.70, Cl69 2.30, Cl67 2.40, Cl70 2.48, Cu60 2.54, Cu57 2.81, Cu61 3.11", "Cl68": "Cu63 2.31, Cu59 2.39, Cu64 2.41"}, "bader_charges_e": {"Cu59": 0.14, "Cu60": -0.16, "Mo65": 1.81, "Cl68": -0.54, "sum over the atoms from the gas": -1.18}, "moments_muB": {"cell": 1.01, "Cu59": 0.0, "Cu60": 0.03, "Mo65": 0.83, "Cl68": 0.0}, "work_function_eV": 5.53, "dipole_e_Å": -0.28, "other_bonds_since_the_reactants": "Cu55–Cl70, Cu56–Cl70, Cu57–Mo65, Cu57–O66, Cu61–Mo65, Cu61–Cl67, Cu63–Cl68 and Cu64–Cl68 formed"}]}, "structures": {"about": "Positions in Å of the reacting groups and the atoms that hold them, with the vacuum along +z. The slab is periodic in its plane, so two bonded atoms may be printed a cell apart. The minima and saddles are r²SCAN+rVV10's.", "the path's start": "Cu55 5.02 1.43 12.18; Cu56 3.75 3.62 12.18; Cu57 4.99 5.84 12.20; Cu59 7.54 1.42 12.17; Cu60 6.31 3.67 12.07; Cu61 7.56 5.84 12.23; Cu63 10.09 1.44 12.11; Cu64 8.86 3.63 12.17; Mo65 6.02 4.56 14.52; O66 4.84 5.76 14.29; Cl67 7.92 6.03 14.54; Cl68 8.04 2.57 14.14; Cl69 6.38 3.93 16.71; Cl70 4.46 2.64 14.32", "the saddle": "Cu55 5.02 1.43 12.18; Cu56 3.76 3.62 12.17; Cu57 4.99 5.84 12.21; Cu59 7.54 1.41 12.17; Cu60 6.31 3.67 12.06; Cu61 7.56 5.83 12.23; Cu63 10.08 1.44 12.14; Cu64 8.85 3.64 12.16; Mo65 6.06 4.54 14.51; O66 4.89 5.74 14.33; Cl67 7.99 5.97 14.54; Cl68 8.28 2.43 14.12; Cl69 6.50 3.84 16.66; Cl70 4.53 2.60 14.31", "the path's end": "Cu55 5.03 1.44 12.18; Cu56 3.75 3.64 12.17; Cu57 4.99 5.85 12.20; Cu59 7.53 1.44 12.19; Cu60 6.31 3.65 12.07; Cu61 7.56 5.82 12.23; Cu63 10.11 1.43 12.17; Cu64 8.83 3.64 12.17; Mo65 5.90 4.44 14.46; O66 4.83 5.75 14.30; Cl67 7.93 5.72 14.54; Cl68 8.90 2.09 14.03; Cl69 6.50 3.44 16.44; Cl70 4.16 2.68 14.32"}, "notes_on_the_results": {"doubts": ["At the path's start Mo65–Cl68 parted already. No saddle was located for that, and one may lie higher."]}, "run_times": ["search for the step's paths with the learned potential PET-MAD and D3(BJ) (70 atoms): 1,819 s on 16 vCPUs (Intel Xeon).", "first guesses at the step's saddles with the learned potential PET-MAD and D3(BJ) (70 atoms): 315 s on 16 vCPUs (AMD EPYC).", "searches for saddles and their ends with a learned potential, and not DFT, 3 runs (70 atoms): 27 to 165 s each on one shared H100.", "turning groups about their bonds, with no energies: 2 s on 4 vCPUs (AMD EPYC).", "relaxations with a learned potential, and not DFT, 2 runs (70 atoms): 22 to 49 s each on one shared H100.", "checks of the proposed structures with the learned potential PET-MAD and D3(BJ), 2 runs (70 atoms): 12 to 77 s each on 8 vCPUs (Intel Xeon).", "r²SCAN+rVV10 relaxation in our DFT code, with the learned potential PET-MAD choosing the steps, 8 runs (64 to 70 atoms): 107 to 2,345 s each on 16 vCPUs (AMD EPYC, Intel Xeon).", "r²SCAN+rVV10 single point in our DFT code, with a search for lower electronic states, 10 runs (64 to 70 atoms): 825 to 2,598 s each on 16 vCPUs (AMD EPYC, Intel Xeon).", "r²SCAN+rVV10 relaxation of a molecule in our DFT code, with the learned potential PET-MAD choosing the steps (6 atoms): 42 s on 8 vCPUs (Intel Xeon).", "r²SCAN+rVV10 single point of a molecule in our DFT code, with a search for lower electronic states (6 atoms): 60 s on 8 vCPUs (AMD EPYC).", "r²SCAN+rVV10 search for saddles and their ends in our DFT code, with the learned potential PET-MAD choosing the steps (70 atoms): 2,420 s on 16 vCPUs (AMD EPYC).", "r²SCAN+rVV10 search for saddles and their ends in our DFT code, with the learned potential PET-MAD choosing the steps (70 atoms): 24,312 s on 32 vCPUs (AMD EPYC).", "r²SCAN+rVV10 single point in our DFT code, with a search for lower electronic states, 4 runs (70 atoms): 452 to 676 s each on 32 vCPUs (AMD EPYC, Intel Xeon).", "search for the lowest product with the learned potential PET-MAD and D3(BJ) (70 atoms): 375 s on 16 vCPUs (AMD EPYC).", "r²SCAN+rVV10 relaxation in our DFT code, with the learned potential PET-MAD choosing the steps (70 atoms): 1,162 s on 32 vCPUs (AMD EPYC).", "rev-vdW-DF2 single point in our DFT code, with a search for lower electronic states (70 atoms): 901 s on 32 vCPUs (Intel Xeon).", "RPBE single point in our DFT code, with a search for lower electronic states (70 atoms): 219 s on 32 vCPUs (AMD EPYC).", "rev-vdW-DF2 single point of a molecule in our DFT code, with a search for lower electronic states (6 atoms): 39 s on 8 vCPUs (AMD EPYC).", "RPBE single point of a molecule in our DFT code, with a search for lower electronic states (6 atoms): 21 s on 8 vCPUs (AMD EPYC).", "rev-vdW-DF2 single point in our DFT code, with a search for lower electronic states (64 atoms): 378 s on 16 vCPUs (AMD EPYC).", "RPBE single point in our DFT code, with a search for lower electronic states (64 atoms): 287 s on 16 vCPUs (AMD EPYC).", "rev-vdW-DF2 single points on 3 structures in our DFT code, with a search for lower electronic states (70 atoms): 1,126 s on 32 vCPUs (AMD EPYC).", "RPBE single points on 3 structures in our DFT code, with a search for lower electronic states (70 atoms): 952 s on 32 vCPUs (AMD EPYC).", "r²SCAN+rVV10 force constants by finite differences in our DFT code, 3 runs (70 atoms): 2,197 to 4,075 s each on 32 vCPUs (AMD EPYC).", "r²SCAN+rVV10 force constants by finite differences in our DFT code (6 atoms): 194 s on 8 vCPUs (AMD EPYC).", "r²SCAN+rVV10 force constants by finite differences in our DFT code (64 atoms): 486 s on 16 vCPUs (AMD EPYC)."]}